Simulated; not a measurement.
{"formula": "Pd3Te2", "space_group": "Cmcm", "property": "relaxed structure and formation energy", "method": {"name": "r²SCAN", "program": "our DFT code", "known_error": "On compounds other than oxides and halides in our tests, it missed measured formation enthalpies by 0.06 eV per atom and volumes by 1.6% on average. Its competing phases and elements may have used any of our builds. Put on one zero, their energies agreed within 0.13 meV per atom in nine of ten, but about one magnetic run in fifty ended in another state."}, "notes": ["A learned potential took the relaxation's first steps, and DFT finished it. No distortion of lower symmetry was looked for, except any that an order of spins or orbitals brings, so the crystal may be unstable against one.", "The values with spin–orbit coupling rest on a further run, with no atom moved. All the others leave it out. In our tests on six compounds, our DFT code and VASP differed by 0.01 eV per atom on average in the coupling's effect on the formation energy.", "The hull is built from a list of measured and predicted phases of these elements, in the same method. Most of those were relaxed by a learned potential and then loosely by DFT, which in a few left the potential's cell as it was.", "In our tests the cohesive energies of 22 transition metals missed by 0.4 eV per atom on average, and a compound carries its elements' errors in proportion.", "The states at the Fermi level are averaged over about 0.1 eV.", "A label such as Pd1 counts that element's sites, in the structure's order.", "The formation energy is relative to fcc Pd (ferromagnetic in r²SCAN, unlike the real metal; the moments lower that metal by about 10 meV per Pd atom) and trigonal Te.", "A real form can lie above another if it is made at high pressure or temperature. DFT can also misrank two forms, as r²SCAN puts rutile above anatase, and hcp Co above bcc."], "values": {"formation_energy_eV_per_atom": -0.335, "energy_above_hull_meV_per_atom": 63, "cohesive_energy_eV_per_atom": 3.7, "band_gap_eV": 0.0, "states_at_fermi_level_per_eV_per_atom": 0.52, "unenhanced_sommerfeld_coefficient_mJ_per_K2_per_mol_of_atoms": 1.22, "density_g_per_cm3": 9.62, "volume_Å3_per_atom": 19.83, "magnetic_order": "none", "formation_energy_with_spin_orbit_eV_per_atom": -0.322, "band_gap_with_spin_orbit_eV": 0.0, "states_at_fermi_level_with_spin_orbit_per_eV_per_atom": 0.52, "dimensions_of_bonding": 3, "is_polar": false, "nearest_neighbours_Å": {"Pd–Te": 2.66}, "neighbours": {"Pd1": "5 Te (1 at 2.66 and 4 at 2.82 Å) and 4 Pd (2 at 2.90 and 2 at 3.03 Å)", "Pd2": "5 Te (2 at 2.72, 1 at 2.73 and 2 at 2.90 Å) and 5 Pd at 2.89 to 3.15 Å", "Te1": "8 Pd (4 at 2.82 and 4 at 2.90 Å)", "Te2": "7 Pd (1 at 2.66, 4 at 2.72 and 2 at 2.73 Å)"}, "lowest_mixture_of_other_formulas": [{"formula": "Pd9Te4", "space_group": "P2_1/c", "share_of_atoms": 0.52, "formation_energy_eV_per_atom": -0.316, "structure_is_from": "the Materials Project"}, {"formula": "PdTe", "space_group": "P6_3/mmc", "share_of_atoms": 0.48, "formation_energy_eV_per_atom": -0.351, "structure_is_from": "the Materials Project"}], "energy_above_that_mixture_meV_per_atom": -2}, "measured": ["Measured: density 9.87 g/cm³ (Rh3Te2 type, X-ray density, X-ray diffraction)."], "structure": {"cell": {"a": 3.895, "b": 12.776, "c": 7.969}, "sites": [["Pd", "4c", 0, 0.4666, 0.25], ["Pd", "8f", 0, 0.3371, 0.5684], ["Te", "4a", 0, 0, 0], ["Te", "4c", 0, 0.2587, 0.25]], "relaxed_in": "r²SCAN", "before_relaxation": {"source": "a calculated one from the Materials Project", "space_group": "Cmcm", "cell": {"a": 3.897, "b": 12.764, "c": 7.985}, "sites": [["Pd", "4c", 0, 0.4667, 0.25], ["Pd", "8f", 0, 0.3368, 0.5684], ["Te", "4a", 0, 0, 0], ["Te", "4c", 0, 0.259, 0.25]]}}, "notes_on_the_results": {"notes": ["Through its 5 Te, Pd1 shares faces with 2 Pd, edges with 6 Pd, and corners with 16 Pd (Pd–Te–Pd 116 to 180°). Through its 5 Te, Pd2 shares a face with 1 Pd, edges with 7 Pd, and corners with 15 Pd (Pd–Te–Pd 116 to 180°).", "The crystal lies 63 meV per atom above another structure of this formula, one from OQMD in space group R32. That structure has a formation energy of −0.398 eV per atom and 21.6 Å³ per atom, and is listed with 5 atoms in its primitive cell. On its own mesh of k-points, that structure's gap is zero in r²SCAN.", "The relaxed crystal is itself among the listed phases, one from the Materials Project, and the Materials Project or the COD lists a sample in its space group.", "No lower state came from starting with parallel spins."]}, "run_times": {"relaxation_and_ground_state": ["Our DFT code, r²SCAN single point, 5 runs (10 atoms): from 8 s (162 k-points, light settings) to 29 s (540 k-points) on 4 vCPUs, summing to 84 s.", "Our DFT code, r²SCAN relaxation (10 atoms, 240 k-points, 5 steps): 29 s on 4 vCPUs (Intel Xeon 6975P-C).", "Our DFT code, r²SCAN relaxation (10 atoms, 540 k-points, 5 steps): 4 s on one H100 GPU.", "Our DFT code, r²SCAN single point with band energies (10 atoms, 240 k-points, bands at 208 k-points): 18 s on 16 vCPUs (Intel Xeon).", "Our DFT code, r²SCAN single point with density of states (10 atoms, 96 k-points, 768-point k-mesh for the density of states): 17 s on 4 vCPUs (AMD EPYC 9R45).", "Our DFT code, r²SCAN+SOC single point with density of states (10 atoms, 96 k-points, 768-point k-mesh for the density of states): 2.9 min on 4 vCPUs (Intel Xeon Platinum 8488C).", "Together these used 25 vCPU-minutes and 4 s of an H100."]}}